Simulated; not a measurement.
{"formula": "Ba2EuSbO6", "space_group": "Fm-3m", "property": "relaxed structure and ground state", "method": {"name": "HSEsol", "program": "dft", "in_general": "The crystal is relaxed with density functional theory in a plane-wave PAW code, using HSEsol, a hybrid of PBEsol with a quarter of exact exchange at short range, with spin. DFT starts from a learned potential's guess (PET-MAD or PET-OMat) where that lies near the starting structure, and from the starting structure too where the guess goes far. A few collinear magnetic orders are tried wherever a moment survives, and the relaxation keeps the starting symmetry unless such an order lowers it. All this is at 0 K, for perfectly ordered crystals, without zero-point energy, spin–orbit coupling, a Hubbard U or long-range dispersion forces. Here r²SCAN relaxes each crystal first and searches its magnetic orders. HSEsol then relaxes it again on a coarser k-mesh, and its energy is corrected to the usual mesh by the change that r²SCAN shows between the two. In HSE06, where we tested it, that leaves an error of about 2 meV per atom in an insulator, and up to 20 in a metal. Where both functionals give a crystal no moments and a gap of over 0.15 eV, and r²SCAN shows that the coarser mesh displaces its structure, that is corrected in the same way.", "caveats": ["HSEsol keeps HSE06's screening length, which HSE06's authors chose partly by its agreement with 13 solids' measured band gaps, and this crystal may have been among them."]}, "notes": ["Eu's 4f electrons are in the valence. Functionals often place such levels poorly, and we haven't tested HSEsol on them."], "caution": "Some of these results are doubtful; see the notes after them.", "structure": {"cell": {"a": 8.423}, "sites": [["Ba", "8c", 0.25, 0.25, 0.25], ["Eu", "4a", 0, 0, 0], ["Sb", "4b", 0.5, 0.5, 0.5], ["O", "24e", 0.2661, 0, 0]], "relaxed_in": "HSEsol", "starting_structure": "a measured one from the Crystallography Open Database", "before_relaxation": {"space_group": "Fm-3m", "cell": {"a": 8.489}, "sites": [["Ba", "8c", 0.25, 0.25, 0.25], ["Eu", "4a", 0, 0, 0], ["Sb", "4b", 0.5, 0.5, 0.5], ["O", "24e", 0.265, 0, 0]]}}, "values": {"volume_Å3_per_atom": 14.94, "density_g_per_cm3": 7.16, "formation_energy_eV_per_atom": -2.663, "band_gap_eV": 3.75, "least_direct_gap_eV": 3.77, "magnetic_order": "ferromagnetic", "net_spin_moment_μB_per_formula_unit": 6.0, "largest_atomic_spin_moment_μB": 5.85}, "measured": ["Measured at an unlisted temperature: a = 8.489 Å (Zeitschrift für anorganische und allgemeine Chemie 510, 194, 1984; COD 1535913). The relaxed volume is 2.3% smaller. In the measured cell, the relaxed fractional coordinates put every atom within 0.01 Å of its measured place."], "notes_on_the_results": {"notes": ["Relaxed Ba₂EuSbO₆: space group Fm-3m, 10 atoms in the primitive cell, 14.94 Å³ per atom, 7.16 g/cm³", "Neighbours: Ba has 12 O at 2.98 Å [BaO₁₂ cuboctahedron]. Eu has 6 O at 2.24 Å [EuO₆ octahedron]. Sb has 6 O at 1.97 Å [SbO₆ octahedron]. O has 1 Sb at 1.97 Å, 1 Eu at 2.24 Å and 4 Ba at 2.98 Å. The shortest Ba–Eu distance is 3.65 Å and Ba–Sb 3.65 Å.", "Formation energy: −2.663 eV per atom, from bcc Ba (space group Im-3m), distorted bcc Eu (space group Cmme, antiferromagnetic in the lowest state that our search found in HSEsol), rhombohedral Sb (space group R-3m) and O₂ molecules.", "A moment of about 6 μB marks Eu as trivalent, or nearly so. The real trivalent ion has no moment in its ground state, since its orbital moment, which is left out here, cancels its spin. Functionals also tend to put its one empty majority-spin 4f level too low, which can make a gap far too narrow.", "Magnetism: undecided, since HSEsol can't rank its best parallel and opposed orders. The results here are for the one that is ferromagnetic, with a net moment of 6.00 μB per formula unit (μ₀M = 0.468 T). The moments within atomic spheres, whose radii are about 0.4 of each atom's shortest bond and so grow with it, are Eu 5.85 μB. r²SCAN searched the magnetic orders from 11 collinear starts, and its best with opposed spins was then relaxed in HSEsol, as were parallel spins. In HSEsol it lies 0.2 meV per Eu below them, which is too little to rank them. In r²SCAN itself, the best order with opposed spins lies 0.2 meV per Eu above parallel spins.", "This order strains the crystal by up to 0.2%, which is averaged out in the structure above.", "r²SCAN had relaxed the crystal to 15.43 Å³ per atom.", "Band gap (HSEsol): 3.75 eV, indirect. Both edges belong to the majority spin. The least direct gap within one spin is 3.77 eV, at L. On this structure r²SCAN's gap is 0.46 eV, and its least direct gap within one spin is 0.55 eV."], "on_the_method": {"caveats": ["A moment of about 6 μB marks Eu as trivalent, or nearly so. The real trivalent ion has no moment in its ground state, since its orbital moment, which is left out here, cancels its spin. Functionals also tend to put its one empty majority-spin 4f level too low, which can make a gap far too narrow."]}}, "run_times": {"this_calculation": ["r²SCAN single point, 11 runs (spin-polarised): from 7 s (10 atoms, 4×4×4 k-mesh, light settings) to 63 s (20 atoms, 64 k-points, light settings) on 4 vCPUs (AMD EPYC), summing to 4.2 min.", "r²SCAN single point (20 atoms, 256 k-points, spin-polarised): 46 s on 16 vCPUs (AMD EPYC).", "r²SCAN relaxation, 2 runs (spin-polarised): 19 s (10 atoms, 6×6×6 k-mesh, 4 steps) and 47 s (20 atoms, 108 k-points, 5 steps) on 16 vCPUs.", "r²SCAN single point, 8 runs (spin-polarised): from 6 s (10 atoms, 4×4×4 k-mesh) to 17 s (20 atoms, 32 k-points, light settings) on 4 vCPUs (AMD EPYC), summing to 96 s.", "r²SCAN single point, 2 runs (20 atoms, spin-polarised): 9 s (108 k-points) and 54 s (147 k-points) on 16 vCPUs.", "r²SCAN relaxation (10 atoms, 5×5×5 k-mesh, spin-polarised, 6 steps): 22 s on 16 vCPUs (Intel Xeon).", "HSEsol single point, 5 runs (spin-polarised): from 46 s (10 atoms, 4×4×4 k-mesh) to 11 min (20 atoms, 32 k-points) on 16 vCPUs, summing to 22 min.", "PBEsol+U single point, 4 runs (spin-polarised): from 6 s (10 atoms, 16 k-points) to 14 s (20 atoms, 15 k-points) on 4 vCPUs (AMD EPYC), summing to 38 s.", "PBEsol+U search for the lowest filling of the orbitals, 2 runs (spin-polarised, light settings): 14 s (10 atoms, 16 k-points) and 1.8 min (20 atoms, 15 k-points) on 4 vCPUs (AMD EPYC).", "HSEsol relaxation, 2 runs (spin-polarised, 6 steps): 4.0 min (10 atoms, 4×4×4 k-mesh) and 17 min (20 atoms, 32 k-points) on 16 vCPUs (AMD EPYC).", "r²SCAN single point with band energies, 2 runs (10 atoms, 7×7×7 k-mesh, spin-polarised): 11 s (bands at 103 k-points) and 12 s (bands at 27 k-points) on 16 vCPUs.", "r²SCAN single point with band energies (10 atoms, 7×7×7 k-mesh, bands at 7 k-points, spin-polarised): 15 s on 4 vCPUs (AMD EPYC).", "Together these used 13 vCPU-hours."]}}